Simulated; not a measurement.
{"formula": "Mg3CdTe4", "space_group": "P-4m2", "property": "point defect", "of": {"defect": "interstitial H"}, "method": {"name": "DD-RSH-CAM supercell at one k-point, with the atoms held where r²SCAN+rVV10 left them after a search in PBEsol, and corrected for its size", "program": "VASP 6.6.1, with our DFT code for the band gap and the permittivities, and pydefect 0.10.1 for the correction", "known_error": "Hydrogen's levels were 0.13 eV from measured ones on average in eight semiconductors."}, "notes": ["Charges from +1 to −1 were calculated, in a supercell of 48 atoms whose images lie 10.2 Å apart. There, at one mean-value k-point, away from Γ, VASP relaxed twelve defect structures with PBEsol, and then, with r²SCAN+rVV10, the best at each charge that the defect held. A relaxation stops, often at its first step in the second functional, once it is predicted to gain under 4 meV more in the first or 8 meV in the second, and that gain is counted. One that runs out of steps may have up to 50 meV left. The size correction (after Kumagai and Oba) uses a static permittivity of 7.8 to 7.9 by axis.", "VASP then ran DD-RSH-CAM on four of the defect's structures and on the perfect cell, with the atoms held. Those are the states that were stable in r²SCAN or might become so, and the hybrid hasn't tested any other charge. The valence-band top is the perfect cell's highest level, moved by r²SCAN's step from its k-point to the true top, and the gap of 3.4 eV is DD-RSH-CAM's by our DFT code. These values leave out spin–orbit coupling, which narrows the ground state's gap by 0.25 eV. DD-RSH-CAM's share of exact exchange falls from 100% at short range to 18% at long range, which is the inverse of the crystal's electronic permittivity, and is half way between at 0.4 Å.", "Only its likeliest places were calculated, so a lower one may have been missed. Only the nearest neighbours are listed, so longer bonds may be left out.", "The remaining notes are on the crystal's structure and ground state.", "The gap in r²SCAN+rVV10 is typically 20 to 30% too narrow, by our tests.", "With spin–orbit coupling a gap in r²SCAN+rVV10 is usually too narrow, so it needn't be nearer the real one than the gap without."], "structure": {"cell": {"a": 4.571, "c": 12.894}, "sites": [["Mg", "1a", 0, 0, 0], ["Mg", "2f", 0.5, 0.5, 0.2484], ["Cd", "1d", 0, 0, 0.5], ["Te", "2g", 0, 0.5, 0.1243], ["Te", "2g", 0, 0.5, 0.6285]], "relaxed_in": "r²SCAN+rVV10", "starting_structure": "a calculated one, made by putting other elements into a structure from the Materials Project or the Crystallography Open Database and relaxing it with the learned potential PET-OMat"}, "values": {"host_band_gap_eV": 3.4, "stable_charges": [1, -1], "transition_levels": [{"charges": "+1/-1", "above_valence_band_eV": 1.71, "below_conduction_band_eV": 1.69}]}, "ground_state": {"method": "r²SCAN+rVV10", "program": "our DFT code", "energy_above_hull_meV_per_atom": 2, "magnetic_order": "none"}, "notes_on_the_results": {"notes": ["As the Fermi level rises through the gap, the defect's charge goes from +1 to −1. (+1/−1) lies 1.71 eV above the valence-band top and 1.69 eV below the conduction-band bottom. It takes more than one electron at once (negative U), and there the charge 0 lies 0.72 eV higher.", "Counting from the valence-band top, the study from r²SCAN+rVV10's energies, in HSE06's gap of 2.8 eV, has (+1/−1) at 1.29 eV. That puts (+1/−1) 1.48 eV below HSE06's conduction-band bottom.", "At a charge of +1, it has 1 Te at 1.69 Å. At a charge of −1, it has 4 Mg at 2.07 to 2.37 Å."]}, "run_times": {"this_property": ["Our DFT code, r²SCAN DFPT permittivity and Born charges with their ground state (8 atoms, 72 k-points, further k-points of its own for the field's response): 69 s on 4 vCPUs (AMD EPYC 9R45).", "Our DFT code, RPA@r²SCAN dielectric matrix at one q-point with its ground state (8 atoms, 4 k-points, 1,124 empty bands, 150 eV screening cutoff): 30 s on 16 vCPUs (AMD EPYC).", "Our DFT code, DD-RSH-CAM single point (8 atoms, 36 k-points): 33 s on 16 vCPUs (AMD EPYC).", "Our DFT code, DD-RSH-CAM's screened stand-in single point with band energies (8 atoms, 36 k-points, bands at 2 k-points): 48 s on 16 vCPUs (AMD EPYC).", "Our DFT code, r²SCAN single point, 2 runs (8 atoms): 7 s (32 k-points) and 13 s (128 k-points) on 4 vCPUs (Intel Xeon).", "Our DFT code, r²SCAN single point with band energies, 3 runs (8 atoms): from 9 s (32 k-points, bands at 3 k-points) to 15 s (147 k-points, bands at 4 k-points) on 4 vCPUs, summing to 38 s.", "Our DFT code, HSE06 single point with band energies (8 atoms, 36 k-points, bands at 2 k-points): 54 s on 16 vCPUs (AMD EPYC).", "Our DFT code, r²SCAN DFPT Γ-point phonons, permittivity and Born charges with their ground state (8 atoms, 72 k-points, further k-points of its own for the field's response): 49 s on 16 vCPUs (AMD EPYC).", "pydefect, finite-size charge corrections, 20 runs: 2 to 4 s each on 4 vCPUs, summing to 44 s.", "Its runs, timed or not, include those on the perfect crystal, and the semilocal search for the defect's structures."]}}